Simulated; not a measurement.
{"series": "Scattering at Mo(100), under a thin layer or a sheet", "what_changes": "the layer", "about": "These values are gathered from the members' own records, and the series may have further members that aren't given here. A pair of members is compared in the methods that have both. The methods disagree on it if two put it in opposite orders, each by more than any stated margin, and it's otherwise too close to tell if one is within that margin. Signs are counted likewise. A percentage is null where the mean size is within the margin. Agreement between methods doesn't show that they're right.", "quantities": [{"quantity": "drift_lost", "methods_and_checks": ["Plane-wave PAW DFT in the DFT code gave the probabilities with which the face reflects each Bloch state at the Fermi level of a half-infinite crystal into each other one. Boltzmann's equation then gave what that costs a current along the face, with the crystal's own band velocities and one mean free path for all states. Nothing is fitted. Structures were relaxed in r²SCAN (with rVV10 under a sheet), in cells about 1 nm wide, but for steps and ordered layers. A learned potential first relaxed any defects and roughness, and annealed or melted any cover that was laid at random, which may have ordered. All methods share those structures. Faces and their endings were chosen by their geometry, and not by their energies. drift_lost is 0 for a face that keeps every electron's velocity along it, and 1 for a diffuse one, and it passes 1 where electrons are turned back. One minus it is the specularity that gives a thick film the same resistivity under Fuchs' boundary condition on this crystal's own Fermi surface. That isn't the one that the free-electron formula would fit, nor the share that keeps its wavevector. The added resistivity times the thickness is for one such face on a film that is much thicker than the mean free path, and doesn't depend on that path. Both are means over the current's directions in the face, unless one is named. A point defect's cross-section is the rise in drift_lost over the flat bare face's, times the area for each defect. The atoms are frozen. Left out are roughness on scales beyond the cell, any conduction by surface states or by a covering layer itself, collisions while an electron lingers at the face, and a thin film's own quantised bands. This method missed its lab check. The main method differed from 14 measured rises in resistivity of thin single-crystal films, of 6 elemental metals, by a factor of 1.8 on average (all too low), with a guessed roughness or cover and the other face diffuse. In the one magnet it was over fourfold too low. It differed from 12 measured effects of covering or roughening a face by a factor of 2.0 on average, and on differences between one metal's covers did hardly better than predicting none. Nearly all of those measurements are from one laboratory. No compound has a firm check. Earlier calculations of scattering at faces missed too. For adsorbates in eight small cells, a cutoff of 570 eV, a thicker slab and a denser self-consistent mesh each moved drift_lost by at most 1.5%, four times the summed k-points by at most 3% (but one bare face's by 7%), and a deeper and finer relaxation by at most 6%. Cells 1.5 times as wide moved it by at most 3% for four rough faces and by +13% for an oxidised one, and raised four lone adsorbates' cross-sections by 0 to 23%. A smearing of 0.2 eV can itself change a face's reflections. Quantum wave packets, in tight-binding models fitted to DFT, were run on wide unrelaxed films 4 to 10 nm thick, with a lifetime of 15 fs. Their rise over the bulk's resistivity was the following multiple of this model's for the same finite film: 1.07 to 1.4 for rough Cu(111) and Cu(100), 1.4 to 1.6 for rough Rh(111), 1.6 to 2.4 for rough Mo(100), 0.8 to 0.9 for flat Cu(111), 1.2 to 1.3 for flat Rh(111), and 1.6 to 1.9 for flat Mo(100). On flat Cu(100) they gave a rise of 2 to 4%, where this model gives under 0.5%."], "members": [{"member": "flat and bare", "note": "In this cell the flat bare face is reconstructed, with its outermost atoms 0.25 Å rms off the crystal's period. It may differ in another cell or when warm.", "r²SCAN": 0.631, "PBEsol": 0.619, "LAK": 0.631}, {"member": "a sheet of graphene", "note": "To fit this cell, the sheet's lattice was turned by 29.0° from the face's shortest vector, and strained by +2.5% and -1.4%. A real sheet may have another angle and a longer moiré, and scatter otherwise. In this cell the flat bare face is reconstructed, with its outermost atoms 0.25 Å rms off the crystal's period. It may differ in another cell or when warm.", "r²SCAN": 0.737, "PBEsol": 0.716, "LAK": 0.777}, {"member": "a thin quenched layer of Al2O3", "note": "In this cell the flat bare face is reconstructed, with its outermost atoms 0.25 Å rms off the crystal's period. It may differ in another cell or when warm.", "r²SCAN": 0.843, "PBEsol": 0.834, "LAK": 0.85}, {"member": "a thin quenched layer of Co"}, {"member": "a thin quenched layer of MoO2"}, {"member": "a thin quenched layer of MoO3"}, {"member": "a thin quenched layer of MoOCl2"}, {"member": "a thin quenched layer of Ru", "note": "In this cell the flat bare face is reconstructed, with its outermost atoms 0.25 Å rms off the crystal's period. It may differ in another cell or when warm. So thin a metal can crystallise as it cools, and its scattering then hangs on how its count of atoms fits the cell. Here each sample formed planes, of 16+16+15+1 or 16+16+13+3 atoms.", "r²SCAN": 0.863, "PBEsol": 0.862, "LAK": 0.864}, {"member": "a thin quenched layer of Si3N4", "note": "In this cell the flat bare face is reconstructed, with its outermost atoms 0.25 Å rms off the crystal's period. It may differ in another cell or when warm.", "r²SCAN": 0.764, "PBEsol": 0.765, "LAK": 0.769}, {"member": "a thin quenched layer of SiC", "note": "In this cell the flat bare face is reconstructed, with its outermost atoms 0.25 Å rms off the crystal's period. It may differ in another cell or when warm.", "r²SCAN": 0.592, "PBEsol": 0.594, "LAK": 0.6}, {"member": "a thin quenched layer of SiO2", "note": "In this cell the flat bare face is reconstructed, with its outermost atoms 0.25 Å rms off the crystal's period. It may differ in another cell or when warm. Its two samples' drift_lost differs by 0.06.", "r²SCAN": 0.828, "PBEsol": 0.825, "LAK": 0.833}, {"member": "a thin quenched layer of SiO2 with about 4 more O atoms on each nm²", "note": "In this cell the flat bare face is reconstructed, with its outermost atoms 0.25 Å rms off the crystal's period. It may differ in another cell or when warm.", "r²SCAN": 0.786, "PBEsol": 0.787, "LAK": 0.789}, {"member": "a thin quenched layer of SiOCH"}, {"member": "a thin quenched layer of Ta", "note": "In this cell the flat bare face is reconstructed, with its outermost atoms 0.25 Å rms off the crystal's period. It may differ in another cell or when warm. So thin a metal can crystallise as it cools, and its scattering then hangs on how its count of atoms fits the cell. Here each sample formed planes, of 16+16+15+1 atoms.", "r²SCAN": 0.703, "PBEsol": 0.695, "LAK": 0.727}, {"member": "a thin quenched layer of TaN", "note": "In this cell the flat bare face is reconstructed, with its outermost atoms 0.25 Å rms off the crystal's period. It may differ in another cell or when warm. Sample 1 of the layer is at least partly crystalline: in its most ordered slice of 16 heavy atoms, the strongest Bragg peak off the normal is 0.96 of the way from that of random places to a lattice's. Sample 2 of the layer is at least partly crystalline: in its most ordered slice of 16 heavy atoms, the strongest Bragg peak off the normal is 0.94 of the way from that of random places to a lattice's.", "r²SCAN": 0.695, "PBEsol": 0.702, "LAK": 0.706}, {"member": "a thin quenched layer of TiN", "note": "In this cell the flat bare face is reconstructed, with its outermost atoms 0.25 Å rms off the crystal's period. It may differ in another cell or when warm. So thin a layer of TiN can crystallise as it cools, and its scattering then hangs on how its count of atoms fits the cell. Here each sample formed planes, of 8+30+26+6 or 8+29+29+4 atoms. Sample 1 of the layer is at least partly crystalline: in its most ordered slice of 16 heavy atoms, the strongest Bragg peak off the normal is 0.95 of the way from that of random places to a lattice's. Sample 2 of the layer is at least partly crystalline: in its most ordered slice of 16 heavy atoms, the strongest Bragg peak off the normal is 0.96 of the way from that of random places to a lattice's. Its two samples' drift_lost differs by 0.06. Its own record has a further doubt.", "r²SCAN": 0.711, "PBEsol": 0.719, "LAK": 0.708}]}]}